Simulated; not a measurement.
{"formula": "Co3NiN", "space_group": "Pm-3m", "property": "magnetocrystalline anisotropy and orbital moments", "method": {"name": "r²SCAN with spin–orbit coupling, by second variation with a local stand-in for r²SCAN's exchange–correlation kernel in the spins' response", "program": "dft", "known_error": "We haven't tested its orbital moments against measurements."}, "notes": ["Orbital moments are means over a site's atoms, within atomic spheres, in second variation, and positive where parallel to the atom's spin.", "The finest k-mesh has 686 points, with 41 empty bands and a smearing of 0.1 eV.", "The remaining notes are on the crystal's structure and ground state.", "r²SCAN can give a metal moments that are too large, or that the real one lacks, and can choose the wrong order."], "values": {"anisotropy_constant_MJ_per_m3": null, "spin_magnetisation_T": 1.32, "orbital_moments_μB": {"spins along a": {"Co": 0.049, "Ni": 0.053, "N": 0.003}}}, "structure": {"cell": {"a": 3.702}, "sites": [["Co", "3c", 0, 0.5, 0.5], ["Ni", "1a", 0, 0, 0], ["N", "1b", 0.5, 0.5, 0.5]], "relaxed_in": "r²SCAN", "starting_structure": "a calculated one from the Alexandria database"}, "ground_state": {"method": "r²SCAN", "program": "dft", "energy_above_hull_meV_per_atom": 97, "magnetic_order": "ferromagnetic"}, "notes_on_the_results": {"notes": ["Spin–orbit coupling is added to the collinear state by second variation. In r²SCAN the spin moments within atomic spheres are Co 1.62, Ni 0.79, N 0.14 μB.", "The crystal and its order are cubic, so to second order in the coupling no direction is favoured. The fourth-order constant that is left isn't calculated. In a metal it is usually some hundredths of a MJ/m³, but can be much more where an atom has a large orbital moment."]}, "run_times": {"this_property": ["r²SCAN single point with force-theorem magnetic anisotropy (5 atoms, 686 k-points, spin-polarised): 23 s on 4 vCPUs (Intel Xeon)."]}}